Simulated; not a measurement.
{"formula": "InSn(BF4)F2", "space_group": "C2", "property": "dielectric response", "method": {"name": "r²SCAN perturbation theory for the field, and r²SCAN+rVV10 finite displacements for the vibrations, at 0 K", "program": "dft", "known_error": "In our tests against measurements, in r²SCAN, electronic permittivities of main-group and closed-shell compounds were typically 4% too high (65 crystals)."}, "notes": ["The indices and the reflectance, at normal incidence, hold well below the gap and above the vibrations, and the polarisability is by Clausius and Mossotti's relation. A single permittivity is a mean over directions, and the single index and the reflectance follow from the mean electronic permittivity. The principal indices are listed lowest first, and the birefringence is their spread.", "Tensors have x along a and y in the plane of a and b, and a Born tensor is that of the atom at its site's listed position, with a row for each direction of the field. An element's sites are numbered in the structure's order.", "The listed frequencies are harmonic, at Γ and transverse, with each degenerate set given once, and a negative one is imaginary. Stability away from Γ wasn't calculated.", "The values leave out spin–orbit coupling.", "The remaining notes are on the crystal's structure and ground state.", "The gap of a halide in r²SCAN+rVV10 is typically 25 to 35% too narrow, by our tests."], "caution": "The crystal's structure or ground state is in some doubt; see the notes after the results.", "values": {"static_permittivity": null, "electronic_permittivity": 2.53, "ionic_permittivity": null, "refractive_index": 1.59, "principal_refractive_indices": [1.569, 1.573, 1.629], "birefringence": 0.06, "reflectance_below_the_gap": 0.052, "electronic_polarisability_Å3_per_formula_unit": 14.0, "static_permittivity_tensor": null, "electronic_permittivity_tensor": [[2.47, 0, 0], [0, 2.65, 0], [0, 0, 2.46]], "born_charges_e": [{"site": "In", "mean": 1.55, "tensor": [[1.36, 0, 0.54], [0, 2.52, 0], [0.71, 0, 0.78]]}, {"site": "Sn", "mean": 2.73, "tensor": [[2.79, 0, 0.31], [0, 2.7, 0], [0.18, 0, 2.7]]}, {"site": "B", "mean": 2.46, "tensor": [[2.95, 0, 0.29], [0, 2.04, 0], [-0.33, 0, 2.4]]}, {"site": "F1", "mean": -0.99, "tensor": [[-0.87, 0.04, 0], [0.09, -0.83, 0.25], [0.07, 0.32, -1.28]]}, {"site": "F2", "mean": -1.29, "tensor": [[-0.76, 0.74, -0.43], [0.67, -2.04, 0.85], [-0.44, 1.04, -1.07]]}, {"site": "F3", "mean": -1.09, "tensor": [[-1.92, 0.18, -0.14], [0.15, -0.77, 0.1], [0.09, 0.09, -0.59]]}], "infrared_active_frequencies_cm-1": [-31, 22, 46, 59, 83, 92, 103, 105, 138, 139, 212, 217, 230, 338, 380, 407, 468, 502, 518, 525, 761, 978, 1048, 1087], "permittivity_that_each_adds": null, "other_optical_frequencies_cm-1": [], "highest_polar_longitudinal_frequency_cm-1": 1128}, "structure": {"cell": {"a": 6.733, "b": 13.036, "c": 5.359, "beta": 132.34}, "sites": [["In", "2a", 0, 0, 0], ["Sn", "2b", 0, 0.7475, 0.5], ["B", "2b", 0, 0.2587, 0.5], ["F", "4c", -0.0763, 0.3192, 0.2341], ["F", "4c", 0.2184, 0.6313, 0.8378], ["F", "4c", 0.2159, 0.195, 0.6059]], "relaxed_in": "r²SCAN+rVV10", "starting_structure": "a calculated one from the Alexandria database"}, "ground_state": {"method": "r²SCAN+rVV10", "program": "dft", "energy_above_hull_meV_per_atom": 79, "magnetic_order": "none"}, "notes_on_the_results": {"notes": ["Light that passes straight through the layers has indices of 1.569 and 1.573, which differ by 0.004.", "The static permittivity is too unsure to count as a result. A vibration at Γ is imaginary, at 31i cm⁻¹, so in r²SCAN+rVV10 the crystal would distort, unless zero-point motion or heat holds it. The ions' response holds only at a minimum. Moving the atoms along the vibration at 31i cm⁻¹ would lower the space group to P1. From the electrons and the real vibrations alone, the static permittivity would be 5.59 along b, and from 9.69 to 15.4 in the plane of a and c, with a mean of 10.2. That leaves out a polar vibration that came out imaginary or at zero, so a real crystal's value may be far higher for a field along that vibration's dipole.", "The lowest optical vibration's kinetic energy is 61% In and 30% F, and the highest one's 79% B and 21% F.", "By site, the lowest vibration's kinetic energy is 61% In and 12% F2.", "The remaining notes are on the crystal's structure and ground state.", "The crystal's relaxation moved far from the starting structure."]}, "run_times": {"this_property": ["r²SCAN+rVV10 finite-difference Γ-point phonons with their ground state (9 atoms, 63 k-points): 79 s on 16 vCPUs (Intel Xeon).", "r²SCAN DFPT permittivity and Born charges with their ground state (9 atoms, 63 k-points, further k-points of its own for the field's response): 11 s on 16 vCPUs (Intel Xeon).", "Together these used 24 vCPU-minutes."]}}